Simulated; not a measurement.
{"property": "core-level binding energies and their shifts (XPS)", "surface": "bare Cu(111)", "species": "Al2Cl6 (aluminium trichloride dimer), after a reaction on the surface. It is split into Al2Cl5 (bonded to the surface's Cu) and Cl (bonded to the surface's Cu). Within the adsorbate 2 Al–Cl bonds opened.", "structure_from": "r²SCAN+rVV10 in our DFT code relaxed it, after a search with a learned potential. That search was for the whole adsorbate and met this product on the way, so other products may lie lower, and the barrier to it wasn't calculated. In that functional it lies at -2.14 eV from the clean slab and the free adsorbate.", "series": ["Core levels of the products of the adsorption of Al2Cl6 on the metals, nitrides and oxides that meet in selective deposition, changing the surface"], "slab": "The slab was cut from the bulk crystal, with 4 atomic layers. The lowest 2 are held at the bulk's places. Here its cell has 64 Cu, 2 Al and 6 Cl in all, on 0.88 nm², which makes 1.14 of the added species per nm².", "definition": "A binding energy is the energy that takes one electron out of that atom's core shell, with the other electrons relaxed and the nuclei held, as in the main line of an X-ray photoelectron spectrum (XPS). It counts from the Fermi level. For a shift from a gas, the clean face's work function is added. A shift is this line less the other, so that a positive one is a higher binding energy. Its initial-state part is the change in the depth of the shell's Kohn–Sham level without a hole, and its final-state part is the rest, which is negative where the hole is better screened. Satellites, multiplets and vibrations are left out.", "method": "Plane-wave PAW DFT in VASP 6.6.1, in r²SCAN, RPBE and PBEsol, all on that one structure, with a cutoff of 450 eV, real-space projectors, Gaussian smearing of 0.15 eV, a shifted 4×4 mesh, and the Coulomb kernel cut off across the vacuum. The PAW files are Cu, Al_GW and Cl_GW. Each energy is the difference of two self-consistent total energies, with and without the hole (ΔSCF). The hole is spherical and has no spin, and the rest of the core is frozen. The runs have no spin. The electron goes to the Fermi level. Our own classical correction, for a charge and its mirror image with the calculated dipole, takes out the repulsion of the hole's periodic images. Charges are Bader's, from critic2, and count the hole's own. They're only a rough guide to a shift, since a hole makes its atom's basin swell, and the border between two atoms of one element moves easily. So a species' gain of Bader electrons overstates what the hole draws from the slab, most of all where its atom is bonded to the surface. A bond here is a distance within about 0.4 Å of the sum of two covalent radii.", "scale": "The calculation gives only differences, so each functional is made to match one measured line of each element, which no shift depends on: Al 2p3/2 at 72.7 eV from the Fermi level in aluminium (as given by Preobrajenski et al., 2021); Cl 2p3/2 at 207.39 eV in HCl gas (as given by Beach, 1985); Cu 2p3/2 at 932.7 eV from the Fermi level in copper (as given by the X-Ray Data Booklet).", "known_errors": "Our lab check was on faces of metals, clean and with atoms or small molecules. r²SCAN missed 19 measured shifts of the substrate's own top atoms by 0.07 eV on average, or 20% of their mean size (RPBE by 0.06 eV and PBEsol by 0.06 eV), and by 0.1 at most, and had the right sign in 15 of the 15 of 0.2 eV or more. It missed 34 binding energies by 0.20 eV on average, or 0.05% (RPBE by 0.26 eV and PBEsol by 0.27 eV), and by 0.7 at most. In a change of those from one species or surface to another it missed by 0.29 eV, or 23% of the changes' mean size. That met our own marks. It had no case like this one, with such a species on this sort of substrate, so these values' errors may be larger. The scale of Al is set in a metallic crystal, and carries over to other materials less well. On such scales r²SCAN's binding energies of gases were off from measurements by -0.1 to +0.1 eV for Sn, -1.2 to -0.3 eV for Ti, -1.1 to -0.3 eV for Cr, +0.3 to +0.4 eV for Fe and +0.2 to +0.9 eV for Co (at most 0.3%), and no other element was tested. A distance between such a line and another element's has that error too, and shifts between like compounds should be surer. On the molecules by which we chose the PAW files, r²SCAN's shifts differed on average from those of all-electron PySCF, whose whole core relaxes, by 0.15 eV for Al (6%; 6 molecules; 0.09 eV in the final-state part alone), 0.09 eV for Cl (3%; 7 molecules; 0.03 eV in the final-state part alone) and 0.09 eV for Cu (16%; 3 molecules; 0.10 eV in the final-state part alone). In tests on Al, Cu or Ru, a line moved by 0.02 eV on average and 0.07 at most with the holes twice as far apart, at the same coverage (6 holes, in PBEsol); by 0.01 eV on average and 0.02 at most with a finer k-mesh (6 holes, in PBEsol); by 0.04 eV on average and 0.14 at most with a cutoff of 600 eV and exact projectors (6 holes, in r²SCAN). At the top of a tall species the holes' distance moved one by 0.11 eV. No thicker slab of a metal was tested. No shift of a surface species from a free molecule was checked against measurements, and such a one also has the error of the face's vacuum level. The lines are for this coverage, and include the field of the species in the other cells. In three PBEsol tests outside metals, a quarter of the coverage moved a line by 0.14 to 0.37 eV, or 14 to 27% of the species' change to the vacuum level. A line also depends on its structure: bonds 0.02 Å shorter moved one molecule's Hf 4f by 0.22 eV.", "substrate": {"about": "Its own lines are of a hole in a supercell of 64 atoms of the bulk crystal, at the slab's calculated lattice. The scales' crystals have lattices of their own, so even a pure metal's line can differ a little from the one that sets its scale.", "binding_energy_eV": {"Cu 2p3/2": {"r²SCAN": 932.8, "RPBE": 932.81, "PBEsol": 932.81}}, "clean_face's_work_function_eV": {"r²SCAN": 4.85, "RPBE": 4.61, "PBEsol": 4.92}, "work_function_with_the_species_in_r²SCAN_eV": 5.23}, "lines": [{"line": "Al 2p3/2", "atom": "Al1", "which_is": "Al in Al2Cl5, bonded to 3 Cl, and to 3 Cu of the surface", "atoms_like_it_with_itself": 2, "bond_lengths_ang": {"Cl": [2.17, 2.18, 2.29], "surface Cu": [2.47, 2.56, 2.64]}, "height_over_the_clean_face's_outermost_heavy_atom_ang": 2.2, "binding_energy_eV": {"r²SCAN": 74.12, "RPBE": 74.05, "PBEsol": 73.98}, "shifts": [{"from": "free Al2Cl6's Al bonded to 4 Cl", "eV": {"r²SCAN": -3.64, "RPBE": -3.67, "PBEsol": -3.42}, "initial-state_part_in_r²SCAN_eV": -0.91, "final-state_part_in_r²SCAN_eV": -2.73}], "in_r²SCAN": {"bader_charge_without_and_with_the_hole_e": [2.11, 1.54], "species'_gain_of_bader_electrons_with_the_hole": 1.36, "range_of_the_like_atoms'_initial-state_shifts_from_this_one_eV": [0.0, 0.1], "correction_for_the_hole's_images_already_included_eV": -0.01}}, {"line": "Cl 2p3/2", "atom": "Cl2", "which_is": "Cl, bonded to 3 Cu of the surface", "atoms_like_it_with_itself": 1, "bond_lengths_ang": {"surface Cu": [2.35, 2.36, 2.39]}, "height_over_the_clean_face's_outermost_heavy_atom_ang": 1.9, "binding_energy_eV": {"r²SCAN": 198.23, "RPBE": 198.29, "PBEsol": 198.31}, "shifts": [{"from": "free Al2Cl6's Cl bonded to Al", "eV": {"r²SCAN": -3.07, "RPBE": -3.15, "PBEsol": -2.92}, "initial-state_part_in_r²SCAN_eV": 0.22, "final-state_part_in_r²SCAN_eV": -3.29}], "in_r²SCAN": {"bader_charge_without_and_with_the_hole_e": [-0.53, -0.02], "species'_gain_of_bader_electrons_with_the_hole": 0.6, "correction_for_the_hole's_images_already_included_eV": -0.01}}, {"line": "Cl 2p3/2", "atom": "Cl3", "which_is": "Cl in Al2Cl5, bonded to Al, and to Cu of the surface", "atoms_like_it_with_itself": 2, "bond_lengths_ang": {"Al": [2.18], "surface Cu": [2.69]}, "height_over_the_clean_face's_outermost_heavy_atom_ang": 2.7, "binding_energy_eV": {"r²SCAN": 198.52, "RPBE": 198.54, "PBEsol": 198.52}, "shifts": [{"from": "free Al2Cl6's Cl bonded to Al", "eV": {"r²SCAN": -2.78, "RPBE": -2.91, "PBEsol": -2.71}, "initial-state_part_in_r²SCAN_eV": -0.1, "final-state_part_in_r²SCAN_eV": -2.68}], "in_r²SCAN": {"bader_charge_without_and_with_the_hole_e": [-0.75, -0.07], "species'_gain_of_bader_electrons_with_the_hole": 0.71, "range_of_the_like_atoms'_initial-state_shifts_from_this_one_eV": [0.0, 0.14], "correction_for_the_hole's_images_already_included_eV": -0.03}}, {"line": "Cl 2p3/2", "atom": "Cl4", "which_is": "Cl in Al2Cl5, bonded to Al", "atoms_like_it_with_itself": 2, "bond_lengths_ang": {"Al": [2.17]}, "height_over_the_clean_face's_outermost_heavy_atom_ang": 2.7, "binding_energy_eV": {"r²SCAN": 198.5, "RPBE": 198.51, "PBEsol": 198.51}, "shifts": [{"from": "free Al2Cl6's Cl bonded to Al", "eV": {"r²SCAN": -2.8, "RPBE": -2.93, "PBEsol": -2.73}, "initial-state_part_in_r²SCAN_eV": -0.1, "final-state_part_in_r²SCAN_eV": -2.7}], "in_r²SCAN": {"bader_charge_without_and_with_the_hole_e": [-0.75, -0.07], "species'_gain_of_bader_electrons_with_the_hole": 0.7, "correction_for_the_hole's_images_already_included_eV": -0.03}}, {"line": "Cl 2p3/2", "atom": "Cl5", "which_is": "Cl in Al2Cl5, bonded to 2 Al", "atoms_like_it_with_itself": 1, "bond_lengths_ang": {"Al": [2.28, 2.29]}, "height_over_the_clean_face's_outermost_heavy_atom_ang": 3.7, "binding_energy_eV": {"r²SCAN": 199.78, "RPBE": 199.74, "PBEsol": 199.74}, "shifts": [{"from": "free Al2Cl6's Cl bonded to 2 Al", "eV": {"r²SCAN": -2.89, "RPBE": -3.0, "PBEsol": -2.79}, "initial-state_part_in_r²SCAN_eV": -0.78, "final-state_part_in_r²SCAN_eV": -2.11}], "in_r²SCAN": {"bader_charge_without_and_with_the_hole_e": [-0.84, -0.12], "species'_gain_of_bader_electrons_with_the_hole": 0.87, "correction_for_the_hole's_images_already_included_eV": -0.08}}, {"line": "Cu 2p3/2", "atom": "Cu6", "which_is": "surface Cu bonded to 9 Cu, and to 2 Al of the species", "atoms_like_it_with_itself": 1, "bond_lengths_ang": {"Cu": "2.49 to 2.63", "species Al": [2.47, 2.58]}, "height_over_the_clean_face's_outermost_heavy_atom_ang": 0.1, "binding_energy_eV": {"r²SCAN": 933.21, "RPBE": 933.21, "PBEsol": 933.21}, "shifts": [{"from": "the substrate's own line", "eV": {"r²SCAN": 0.41, "RPBE": 0.4, "PBEsol": 0.4}, "initial-state_part_in_r²SCAN_eV": 0.6, "final-state_part_in_r²SCAN_eV": -0.19}], "in_r²SCAN": {"bader_charge_without_and_with_the_hole_e": [-0.58, 0.01], "correction_for_the_hole's_images_already_included_eV": 0.0}}, {"line": "Cu 2p3/2", "atom": "Cu7", "which_is": "surface Cu bonded to 9 Cu, and to Al and Cl of the species", "atoms_like_it_with_itself": 1, "bond_lengths_ang": {"Cu": "2.51 to 2.54", "species Al": [2.64], "species Cl": [2.69]}, "height_over_the_clean_face's_outermost_heavy_atom_ang": 0.1, "binding_energy_eV": {"r²SCAN": 932.73, "RPBE": 932.72, "PBEsol": 932.73}, "shifts": [{"from": "the substrate's own line", "eV": {"r²SCAN": -0.07, "RPBE": -0.09, "PBEsol": -0.08}, "initial-state_part_in_r²SCAN_eV": -0.13, "final-state_part_in_r²SCAN_eV": 0.06}], "in_r²SCAN": {"bader_charge_without_and_with_the_hole_e": [0.01, 0.53], "correction_for_the_hole's_images_already_included_eV": 0.0}}, {"line": "Cu 2p3/2", "atom": "Cu8", "which_is": "surface Cu bonded to 9 Cu, and to Cl of the species", "atoms_like_it_with_itself": 4, "bond_lengths_ang": {"Cu": "2.49 to 2.58", "species Cl": [2.69]}, "height_over_the_clean_face's_outermost_heavy_atom_ang": 0.1, "binding_energy_eV": {"r²SCAN": 932.56, "RPBE": 932.56, "PBEsol": 932.55}, "shifts": [{"from": "the substrate's own line", "eV": {"r²SCAN": -0.24, "RPBE": -0.25, "PBEsol": -0.26}, "initial-state_part_in_r²SCAN_eV": -0.37, "final-state_part_in_r²SCAN_eV": 0.13}], "in_r²SCAN": {"bader_charge_without_and_with_the_hole_e": [0.09, 0.59], "range_of_the_like_atoms'_initial-state_shifts_from_this_one_eV": [-0.04, 0.07], "correction_for_the_hole's_images_already_included_eV": 0.0}}, {"line": "Cu 2p3/2", "atom": "Cu9", "which_is": "surface Cu bonded to 9 Cu, and to Al of the species", "atoms_like_it_with_itself": 3, "bond_lengths_ang": {"Cu": "2.48 to 2.56", "species Al": [2.56]}, "height_over_the_clean_face's_outermost_heavy_atom_ang": 0.0, "binding_energy_eV": {"r²SCAN": 932.82, "RPBE": 932.82, "PBEsol": 932.82}, "shifts": [{"from": "the substrate's own line", "eV": {"r²SCAN": 0.02, "RPBE": 0.01, "PBEsol": 0.01}, "initial-state_part_in_r²SCAN_eV": -0.04, "final-state_part_in_r²SCAN_eV": 0.06}], "in_r²SCAN": {"bader_charge_without_and_with_the_hole_e": [-0.06, 0.47], "range_of_the_like_atoms'_initial-state_shifts_from_this_one_eV": [-0.27, 0.23], "correction_for_the_hole's_images_already_included_eV": 0.0}}], "agreement_of_the_functionals": {"shifts_whose_sign_they_agree_on": 7, "shifts_whose_sign_they_disagree_on": 0, "other_shifts_within_0.1_eV_of_zero_in_one_or_more": 2, "their_mean_span": "0.13 eV, or 7% of the shifts' mean size"}, "clean_face's_top_atoms'_binding_energies_in_r²SCAN_eV": ["Cu bonded to 9 Cu, 0.0 Å deep: 932.48", "Cu bonded to 12 Cu, 2.0 Å deep: 932.77"], "structure": {"about": "In Å, with z along the outward normal. The atoms with lines are numbered, and the rest of the species and the slab's nearest atoms follow.", "cell_ang": [[10.07, 0.0, 0.0], [-5.035, 8.721, 0.0], [0.0, 0.0, 20.0]], "atoms": ["Al1 0.00 0.00 0.00", "Cl2 1.33 -6.60 -0.27", "Cl3 1.86 -0.99 0.54", "Cl4 0.16 2.11 0.50", "Cl5 -1.47 -0.76 1.58", "Cu6 -1.15 -0.85 -2.02", "Cu7 1.39 -0.81 -2.09", "Cu8 -4.90 -2.99 -2.09", "Cu9 0.12 1.37 -2.15", "Al -2.28 -2.11 -0.08", "Cl -1.39 -4.06 0.42", "Cl -4.42 -2.20 0.44", "Cu 0.10 -7.37 -2.11", "Cu 1.40 -5.14 -2.12", "Cu 2.66 -7.37 -2.10", "Cu -2.39 -2.99 -2.33", "Cu -1.13 2.08 -4.17", "Cu 0.13 -0.10 -4.16", "Cu -3.64 -0.84 -2.16", "Cu 0.13 -2.98 -2.17", "Cu -6.15 -5.14 -2.19", "Cu 2.65 -2.99 -2.18", "Cu 1.38 3.55 -2.20", "Cu 3.89 -0.81 -2.19", "Cu 1.39 2.09 -4.21", "Cu 2.63 1.38 -2.19", "Cu 1.40 -2.26 -4.18", "Cu -4.90 -4.44 -4.18", "Cu -6.15 -2.27 -4.18", "Cu 2.64 -0.09 -4.19", "Cu -3.66 -2.26 -4.23", "Cu -2.37 -0.08 -4.17", "Cu -1.10 -2.26 -4.24", "Cu -1.17 -5.15 -2.12", "Cu 5.18 -0.07 -4.17"]}, "run_times": ["the ground state of a slab in VASP, in PBEsol and then RPBE and then r²SCAN (72 atoms): 1,994 s on 16 vCPUs (AMD EPYC).", "a core hole of a slab in VASP, in PBEsol and then RPBE and then r²SCAN, 9 runs (72 atoms): 1,275 to 2,452 s each on 16 vCPUs (AMD EPYC, Intel Xeon)."]}